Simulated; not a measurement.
{"formula": "MnCN2", "space_group": "R-3m", "property": "infrared spectrum", "method": {"name": "r²SCAN, from the harmonic vibrations at Γ and the Born charges, with those charges from Berry phases, and with the electronic permittivity in HSE06", "program": "dft", "known_error": "In our tests of r²SCAN on 200 measured infrared and Raman lines of 41 crystals, half of the frequencies were within 1.6% and nine in ten within 7%, soft ones worst, but no intensity was compared with a measurement; none of those tests was on a magnet."}, "notes": ["In our tests HSE06's electronic permittivity was 5% below the measured one in MnO, and 7 to 25% below PBEsol+U's in four oxides.", "By symmetry, the optical modes are A1g + Eg, seen in Raman spectra alone; and 2A2u + 2Eu, seen in infrared spectra alone.", "Only a few kinds of bond are examined in naming a mode's motion, so it may also stretch others.", "The lines are at their harmonic, transverse frequencies. Stability away from Γ wasn't calculated. Intensities are areas, averaged over directions and for a mole of the formula as it's written. A relative one has the largest as 100, and is null where symmetry forbids the line. Brackets give the direction of the field that is absorbed. Only the main shares of the kinetic energy are given.", "The remaining notes are on the crystal's structure and ground state.", "A real form can lie above another if it is made at high pressure or temperature. DFT can also misrank two forms, as r²SCAN puts rutile above anatase, and hcp Co above bcc.", "r²SCAN can choose the wrong magnetic order, or give one to a crystal that really has none."], "caution": "The crystal's structure or ground state is in some doubt; see the notes after the results.", "structure": {"cell": {"a": 3.325, "c": 14.279}, "sites": [["Mn", "3a", 0, 0, 0], ["C", "3b", 0, 0, 0.5], ["N", "6c", 0, 0, 0.4139]], "relaxed_in": "r²SCAN", "starting_structure": "a measured one from the Crystallography Open Database"}, "values": {"infrared_active_lines": 4, "strongest_line_cm-1": 2057, "its_intensity_km_per_mol": 4288, "total_intensity_km_per_mol": 5398, "highest_polar_longitudinal_frequency_cm-1": 2230, "lines": [{"frequency_cm-1": 209, "symmetry": "Eu (⊥ c)", "relative_intensity": 11, "raman_active": false, "kinetic_energy": "Mn 42%, N 36%, C 22%", "motion": "shifts CN₂ groups"}, {"frequency_cm-1": 215, "symmetry": "Eg", "relative_intensity": null, "raman_active": true, "kinetic_energy": "N 100%", "motion": "turns CN₂ groups"}, {"frequency_cm-1": 278, "symmetry": "A2u (∥ c)", "relative_intensity": 13, "raman_active": false, "kinetic_energy": "N 44%, Mn 42%", "motion": "shifts CN₂ groups"}, {"frequency_cm-1": 626, "symmetry": "Eu (⊥ c)", "relative_intensity": 2, "raman_active": false, "kinetic_energy": "C 65%, N 35%", "motion": "bends CN₂ groups"}, {"frequency_cm-1": 1296, "symmetry": "A1g", "relative_intensity": null, "raman_active": true, "kinetic_energy": "N 100%", "motion": "stretches C–N symmetrically"}, {"frequency_cm-1": 2057, "symmetry": "A2u (∥ c)", "relative_intensity": 100, "raman_active": false, "kinetic_energy": "C 73%, N 27%", "motion": "stretches C–N antisymmetrically"}]}, "ground_state": {"method": "r²SCAN", "program": "dft", "energy_above_hull_meV_per_atom": 6, "magnetic_order": "antiferromagnetic"}, "notes_on_the_results": {"notes": ["The Born charges, as means over directions and each element's atoms, are 2.65 for Mn, 1.63 for C and −2.14 for N. A line's dipole needn't follow from the mean Born charges, since their principal values run from −0.18 to 5.25 for C and from −4.17 to −1.12 for N.", "The remaining notes are on the crystal's structure and ground state.", "The crystal lies 6 meV per atom above another structure of this formula, one from our own calculations in space group P6_3/mmc.", "Without a U, the gap in r²SCAN of a compound with moments on an open d shell can be several times too narrow."]}, "run_times": {"this_property": ["r²SCAN finite-difference Γ-point phonons with their ground state (8 atoms, 169 k-points, spin-polarised): 68 s on 16 vCPUs (AMD EPYC).", "r²SCAN single point with Berry-phase polarisation (8 atoms, 9×9×9 k-mesh, spin-polarised): 45 s on 4 vCPUs (AMD EPYC).", "r²SCAN single point with Berry-phase polarisation, 4 runs (8 atoms, 9×9×9 k-mesh, spin-polarised): 36 to 75 s each on 16 vCPUs (AMD EPYC), summing to 3.7 min.", "HSE06 single point (8 atoms, 64 k-points, spin-polarised): 11 s on 16 vCPUs (AMD EPYC).", "HSE06 DFPT permittivity and Born charges with their ground state (8 atoms, 64 k-points, 256-point k-mesh for the field's response in a reduced basis, 1,152-point k-mesh for the sum of the electric susceptibility, 4×4×4 k-mesh for the exact exchange in that response, spin-polarised): 44 min on 32 vCPUs (Intel Xeon).", "Together these used 25 vCPU-hours."]}}